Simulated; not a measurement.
{"formula": "C8H9NS", "space_group": "P2_1/c", "property": "band gap under pressure", "method": {"name": "r²SCAN+rVV10, from cells of slightly less and more volume with the shape and atoms relaxed, at 0 K", "program": "dft", "known_error": "In our tests of r²SCAN on nine mostly stiff crystals without moments, the gap's dE/d ln V was on average 1.0 eV from the measured one and its dE/dP 7 meV per GPa, though a soft crystal's error per GPa can be many times that."}, "notes": ["Its molecules, chains or layers are only weakly bound to one another, so the modulus, and any slope per GPa, is rough.", "The remaining notes are on the crystal's structure and ground state.", "In a crystal of molecules, the gap in r²SCAN+rVV10 was typically 35 to 45% narrower than by G₀W₀ in our tests."], "caution": "Some of these results are doubtful; see the notes after them.", "structure": {"cell": {"a": 7.054, "b": 10.783, "c": 9.635, "beta": 95.25}, "sites": [["C", "4e", 0.036, 0.0314, 0.186], ["C", "4e", 0.0747, 0.6937, 0.1145], ["C", "4e", 0.1104, 0.1458, 0.3972], ["C", "4e", 0.1455, 0.5828, 0.3285], ["C", "4e", 0.1675, 0.061, 0.2985], ["C", "4e", 0.202, 0.6636, 0.2278], ["C", "4e", 0.2452, 0.1944, 0.5122], ["C", "4e", 0.3578, -0.0018, 0.3141], ["H", "4e", 0.0774, 0.5346, 0.6095], ["H", "4e", 0.1168, 0.7563, 0.0346], ["H", "4e", 0.1151, 0.0931, 0.6536], ["H", "4e", 0.2455, 0.5569, 0.4159], ["H", "4e", 0.2978, 0.1867, 0.7258], ["H", "4e", 0.3444, 0.7022, 0.2374], ["H", "4e", 0.3482, 0.5906, 0.8687], ["H", "4e", 0.4078, 0.5211, 0.7124], ["H", "4e", 0.4651, 0.054, 0.3738], ["N", "4e", 0.2175, 0.1563, 0.6388], ["S", "4e", 0.4125, 0.203, 0.9775]], "relaxed_in": "r²SCAN+rVV10", "starting_structure": "a measured one from the Crystallography Open Database"}, "values": {"gap_slope_with_pressure_meV_per_GPa": -7.5, "gap_slope_with_log_volume_eV": 0.09, "least_direct_gap_slope_with_log_volume_eV": 0.04, "hydrostatic_bulk_modulus_GPa": 11.8}, "ground_state": {"method": "r²SCAN+rVV10", "program": "dft", "energy_above_hull_meV_per_atom": 137, "band_gap_eV": 3.19, "magnetic_order": "none"}, "notes_on_the_results": {"notes": ["With 2% less and more volume (steps of 0.02 in ln V), and the shape and atoms relaxed, the pressure changes by +0.26 and −0.22 GPa, which is a bulk modulus of 11.8 GPa. Each 1% of volume changes a by 0.43%, b by 0.52% and c by 0.06%, and the angles too.", "The r²SCAN+rVV10 gap changes by −1 meV when squeezed and by +3 meV when stretched, so dE/d ln V is 0.09 eV and dE/dP is −7.5 meV per GPa. The two sides differ, so that slope is rough.", "The least direct gap changes by +2 meV when squeezed and by +4 meV when stretched, so its dE/d ln V is 0.04 eV and its dE/dP is −3.5 meV per GPa. The two sides differ, so that slope is rough.", "A slope of under 1 eV in the volume is within the method's error, so even its sign is unsure."]}, "run_times": {"this_property": ["r²SCAN+rVV10 relaxation in a fixed cell, 9 runs (76 atoms, 60 k-points): from 34 s (1 step) to 3.4 min (8 steps) on 16 vCPUs (Intel Xeon), summing to 16 min.", "r²SCAN+rVV10 single point with band energies, 3 runs (76 atoms, 16 k-points): from 9 s (bands at 24 k-points) to 39 s (bands at 58 k-points) on 16 vCPUs, summing to 86 s.", "Together these used 4.7 vCPU-hours."]}}